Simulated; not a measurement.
{"material": "R-3m Sb(01-15) on P6₃/mmc MnBi(10-11)", "family": "joints between two conductors", "design": {"substrate": "MnBi", "film": "Sb", "fit": 1}, "method": "One abrupt interface between two stoichiometric slabs in vacuum, at 0 K, with the film strained to the substrate. Indices are on the axes of each space group's standard setting. Each crystal was relaxed beforehand in r²SCAN+rVV10 in VASP. The learned potential PET-MAD ranked its faces and endings, and with D3 chose the arrangement, and but for magnetic metals and some other magnets set the film's thinning and inner displacements and each slab's far face, which DFT holds as they are. r²SCAN+rVV10 in our DFT code (PAW, 480 eV, dipole correction) relaxed up to 6 Å on each side of the interface, and the same atoms of each slab alone, for up to three pairs of endings. The values are those of the pair with the highest work of separation less the cost of its two cuts, which is the potential's less what the bare slabs gain in DFT.", "check_against_measurements": {"summary": "The works were compared with published values for 30 pairs. The 6 pairs of solid elements, whose values rest on estimated surface energies, were 0.27 J/m² off (root mean square), but the 24 of a metal on a carbide, nitride or boride, mostly measured as liquid drops and then raised by 28% (the median by which the solid metals' calculated surface energies exceed their liquids' measured surface tensions), were 1.3 J/m² too high on average, and their differences hardly beat predicting none (1.15 against 1.26 J/m²). The work functions of 41 faces, nearly all of elements, were 0.31 eV off, and 0.11 eV too low on average. Works between other compounds, and the distance, are unchecked. About a fifth of the library was added after this comparison: most of its magnets, ordered alloys and semimetals, every crystal of over 24 atoms, and those with Pr, Nd or a noble gas.", "properties": {"work of separation": {"bar": "missed, with an error in a change of 1.18 J/m², against a bar of 0.45 and 1.44 for predicting no change", "least_change_taken_as_resolved": "1.45 J/m²"}, "contact potential": {"bar": "missed, with an error in a change of 0.41 eV, against a bar of 0.30 and 0.82 for predicting no change", "least_change_taken_as_resolved": "0.45 eV"}}}, "warnings": ["r²SCAN often makes a magnetic metal's moments too large, as it may MnBi's.", "Nothing tests how far the two crystals would react in time, or whether this interface could be grown. Other faces, endings or oxygen contents can give very different values."], "caution": "Some of these results are doubtful; see the notes after them.", "substrate": {"formula": "MnBi", "space_group": "P6_3/mmc", "lattice_lengths_A": [4.28, 4.28, 5.998], "face": "(10-11)", "cells_in_the_ending": 1, "outer_planes_before_relaxing": "Mn, MnBi at 1.4 Å, Bi at 1.8 Å", "on_the_relaxed_bare_face": "each element's outermost atom lies at a depth of 0.0 Å for Mn and 0.9 Å for Bi", "bare_work_function_eV": 3.58}, "film": {"formula": "Sb", "space_group": "R-3m", "lattice_lengths_A": [4.33, 4.33, 11.337], "face": "(01-15)", "cells_in_the_ending": 1, "outer_planes_before_relaxing": "Sb, Sb at 0.7 Å, Sb at 1.9 Å, Sb at 2.6 Å", "note": "The lattice lengths are the unstrained crystal's, and the bare levels the strained film's.", "bare_work_function_eV": 4.18}, "fit": "1 cell of Sb(01-15) on 1 of MnBi(10-11), with [2-1-10] along [1-210], in 30.2 Å² and 28 atoms; the film is strained by −1.1% and −3.5% in the plane and +1.2% along its normal", "values": {"work_of_separation_J_per_m2": 1.17, "shortest_distance_across_A": 2.69, "contact_potential_eV": 0.59}, "standard_errors": {}, "definitions": {"work_of_separation_J_per_m2": "The energy to part the interface into two relaxed slabs, with the film still strained.", "shortest_distance_across_A": "The shortest distance between an atom of the substrate and one of the film.", "contact_potential_eV": "The film's work function less the substrate's, on the bare faces that join."}, "search": ["the learned potential PET-MAD, with D3's dispersion, relaxed 32 placings of 2 pairs of endings, and has a work of separation of 2.36 J/m² for this one", "MnBi ends, before relaxing and in one cell of its face, in Mn, MnBi at 1.4 Å, Bi at 1.8 Å", "Sb ends, before relaxing and in one cell of its face, in Sb, Sb at 0.7 Å, Sb at 1.9 Å, Sb at 2.6 Å", "the potential has no spin, and was given Ti in place of Mn", "in the search, magnetic MnBi kept its bulk's structure throughout"], "other_endings": ["in the same DFT with MnBi ending in MnBi, Bi at 0.5 Å, Mn at 1.8 Å, which ranks 0.54 J/m² behind: contact potential −0.27 eV and work of separation 0.70 J/m², with a bare work function of 4.45 eV for MnBi and Sb–Mn nearest across (its joined cell's furthest atom, of Sb, moved 0.20 Å)"], "bonding": "shortest distance across 2.69 Å (Sb–Mn, the film's atom first); contacts within 1.17 times their covalent radii and 0.7 Å of both atoms' shortest: Sb–Mn 16.6 per nm² at 2.69–3.20 Å", "magnetism": ["bulk MnBi is ferromagnetic, with 4.0 µB on Mn and 3.9 µB for each formula unit, which came lowest from 6 collinear starts in VASP's r²SCAN before it was relaxed, by 113 meV for each magnetic atom; longer and non-collinear orders weren't tried, and the real crystal's may differ", "in our DFT code's spheres, which differ from VASP's, its magnetic atoms nearest the interface have 4.1 µB on Mn, against 4.4 µB on Mn at the bare face; inside the slab they have 4.0 µB on Mn", "with spins started as in the bulk, the joined cell has 30.6 µB, and its parts 31.7"], "moments_of_the_structures_atoms_bohr_magnetons": [-0.25, 4.17, -0.26, 4.03, -0.2, 4.03, -0.17, 4.03, -0.17, 4.05, -0.15, 4.05, -0.16, 3.9, -0.14, 4.07, -0.0, 0.03, 0.01, -0.0, -0.01, -0.0, 0.02, 0.04, 0.05, 0.0, -0.05, -0.02], "structure": {"cell_A": [[4.28, 0.0, 0.0], [-2.14, 7.051, 0.0], [0.0, 0.0, 35.84]], "symbols": "Bi Mn Bi Mn Bi Mn Bi Mn Bi Mn Bi Mn Bi Mn Bi Mn Sb Sb Sb Sb Sb Sb Sb Sb Sb Sb Sb Sb", "substrate_atoms": 16, "positions_from_the_learned_potential_A": [[2.14, 1.83, 6.69], [-0.0, 3.76, 6.96], [2.14, 5.68, 7.22], [-0.0, 1.2, 8.53], [0.0, 3.78, 9.85], [2.14, 5.7, 10.11], [2.14, 0.58, 10.37], [2.14, 3.15, 11.69], [2.14, 5.73, 13.0], [2.14, 0.6, 13.26], [-0.0, 2.53, 13.53], [-0.0, 5.1, 14.84], [2.14, 0.63, 16.15], [-0.0, 2.55, 16.42], [2.14, 4.48, 16.68], [0.0, 0.0, 17.99], [0.0, 1.71, 29.15], [2.14, 3.5, 28.44], [0.0, 5.81, 27.27], [0.0, 0.53, 26.55], [2.14, 2.79, 25.51], [0.0, 4.55, 24.69], [2.15, 6.7, 23.23], [2.14, 1.52, 22.64], [0.0, 3.72, 21.62], [2.14, 5.46, 20.53], [2.14, 0.59, 19.78], [-0.03, 2.62, 19.01]], "relaxed_positions_A": [[2.14, 1.83, 6.69], [0.0, 3.76, 6.96], [2.14, 5.68, 7.22], [0.0, 1.2, 8.53], [0.0, 3.78, 9.85], [2.14, 5.7, 10.11], [2.14, 0.58, 10.37], [2.14, 3.15, 11.69], [2.13, 5.69, 13.0], [2.14, 0.57, 13.24], [0.01, 2.5, 13.46], [0.0, 5.04, 14.83], [2.12, 0.58, 16.09], [-0.01, 2.54, 16.28], [2.15, 4.45, 16.75], [-0.0, -0.03, 17.96], [-0.02, 1.77, 29.28], [2.12, 3.56, 28.57], [-0.02, 5.87, 27.4], [-0.02, 0.59, 26.68], [2.12, 2.86, 25.64], [-0.02, 4.61, 24.82], [2.12, 6.77, 23.41], [2.14, 1.57, 22.78], [-0.01, 3.73, 21.67], [2.15, 5.47, 20.76], [2.14, 0.68, 19.77], [0.03, 2.59, 18.97]], "largest_force_eV_per_A": 0.056}, "notes_on_the_results": {"warnings": ["Sb has few states at its Fermi level, which its faces, strain or doping can therefore move, and it's calculated without spin–orbit coupling."]}, "run_times": ["structure search with the learned potential PET-MAD and D3 (28 atoms): 121 s on 16 vCPUs (Intel Xeon).", "r²SCAN+rVV10 relaxation of a slab in our DFT code, 5 runs (12 to 28 atoms): 31 to 141 s each on 16 vCPUs (AMD EPYC, Intel Xeon).", "r²SCAN+rVV10 single point of a slab in our DFT code, 5 runs (12 to 28 atoms): 20 to 329 s each on 16 vCPUs (AMD EPYC, Intel Xeon)."]}